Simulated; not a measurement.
{"formula": "In5Bi", "space_group": "R32", "property": "plasma frequency and Fermi velocity", "method": {"name": "r²SCAN", "program": "The DFT code and BoltzTraP2 26.3.1", "known_error": "In our tests on 28 metals, its plasma frequencies missed the measured ones by 13% in the median and were mostly too high, most of all in the magnets Fe and FeSn, at 1.7 and 2.6 times the measured."}, "notes": ["BoltzTraP2 interpolated the bands from 2635 irreducible k-points. The sums over the Fermi surface are at 300 K, without spin–orbit coupling. The plasma frequency is Drude's, unscreened. All electrons are taken to have one mean free path λ, which isn't calculated. Correlations that make electrons heavier are left out."], "caution": "The crystal's structure or ground state is in some doubt; see the notes after the results.", "values": {"plasma_frequency_eV": 7.1, "rms_fermi_velocity_1e5_m_per_s": 10.8, "resistivity_times_mean_free_path_1e-16_ohm_m2": 11.1, "lowest_plasma_frequency_eV": 5.81, "highest_plasma_frequency_eV": 7.66, "resistivity_times_mean_free_path_along_best_axis_1e-16_ohm_m2": 9.87, "resistivity_times_mean_free_path_along_worst_axis_1e-16_ohm_m2": 14.8}, "structure": {"cell": {"a": 5.799, "c": 17.171}, "sites": [["In", "6c", 0, 0, 0.1794], ["In", "9d", 0.3261, 0, 0], ["Bi", "3b", 0, 0, 0.5]], "relaxed_in": "r²SCAN", "starting_structure": "a calculated one, made by putting other elements into a structure from the Materials Project or the Crystallography Open Database and relaxing it with the learned potential PET-OMat"}, "ground_state": {"method": "r²SCAN", "program": "dft", "energy_above_hull_meV_per_atom": 82, "magnetic_order": "none"}, "notes_on_the_results": {"notes": ["The plasma frequency is 7.66 eV in the ab plane and 5.81 along c, with a root mean square of 7.10. On their own k-mesh, these sums have 0.46 states per eV and atom at the Fermi level.", "The resistivity times λ is 9.87 × 10⁻¹⁶ Ω m² in the ab plane and 14.8 along c, with a harmonic mean of 11.1.", "The remaining notes are on the crystal's structure and ground state.", "Another structure of this formula, one from Alexandria in space group Cmmm, lies 11 meV per atom below the crystal."]}, "run_times": {"this_property": ["r²SCAN single point with band energies, 2 runs (6 atoms, 320 k-points): 15 s (bands at 55 k-points) and 27 s (bands at 165 k-points) on 4 vCPUs (AMD EPYC).", "r²SCAN single point with band energies, 7 runs (6 atoms, 320 k-points): from 16 s (bands at 320 k-points) to 45 s (bands at 2,635 k-points) on 16 vCPUs (AMD EPYC), summing to 2.8 min.", "BoltzTraP2, band interpolation and Boltzmann transport, 5 runs (6 atoms): from 12 s (8 bands, 165 irreducible k-points) to 53 s (8 bands, 2,635 irreducible k-points) on 4 vCPUs (AMD EPYC), summing to 1.9 min.", "Together these used 55 vCPU-minutes."]}}